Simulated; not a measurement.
{"formula": "La2AgAu", "space_group": "Pmn2_1", "property": "plasma frequency and Fermi velocity", "method": {"name": "r²SCAN", "program": "The DFT code and BoltzTraP2 26.3.1", "known_error": "In our tests on 28 metals, its plasma frequencies missed the measured ones by 13% in the median and were mostly too high, most of all in the magnets Fe and FeSn, at 1.7 and 2.6 times the measured."}, "notes": ["BoltzTraP2 interpolated the bands from 2772 irreducible k-points. The sums over the Fermi surface are at 300 K, without spin–orbit coupling. The plasma frequency is Drude's, unscreened. All electrons are taken to have one mean free path λ, which isn't calculated. Correlations that make electrons heavier are left out."], "structure": {"cell": {"a": 4.919, "b": 7.684, "c": 5.939}, "sites": [["La", "2a", 0, 0.0639, 0], ["La", "2a", 0, 0.5667, 0.2174], ["Ag", "2a", 0, 0.7121, 0.7185], ["Au", "2a", 0, 0.2111, 0.5003]], "relaxed_in": "r²SCAN", "starting_structure": "a calculated one from the Open Quantum Materials Database"}, "values": {"plasma_frequency_eV": 2.42, "rms_fermi_velocity_1e5_m_per_s": 3.29, "resistivity_times_mean_free_path_1e-16_ohm_m2": 30.7, "lowest_plasma_frequency_eV": 2.23, "highest_plasma_frequency_eV": 2.57, "resistivity_times_mean_free_path_along_best_axis_1e-16_ohm_m2": 28.1, "resistivity_times_mean_free_path_along_worst_axis_1e-16_ohm_m2": 32.3}, "ground_state": {"method": "r²SCAN", "program": "dft", "energy_above_hull_meV_per_atom": 0, "magnetic_order": "none"}, "notes_on_the_results": {"notes": ["The plasma frequency is 2.57 eV along c, 2.46 along b and 2.23 along a, with a root mean square of 2.42. On their own k-mesh, these sums have 0.58 states per eV and atom at the Fermi level.", "The resistivity times λ is 28.1 × 10⁻¹⁶ Ω m² along c, 32.0 along a and 32.3 along b, with a harmonic mean of 30.7."]}, "run_times": {"this_property": ["r²SCAN single point with band energies (8 atoms, 200 k-points, bands at 69 k-points): 43 s on 4 vCPUs (AMD EPYC).", "r²SCAN single point with band energies, 10 runs (8 atoms, 200 k-points): from 19 s (bands at 168 k-points) to 51 s (bands at 924 k-points) on 16 vCPUs, summing to 5.8 min.", "BoltzTraP2, band interpolation and Boltzmann transport, 5 runs (8 atoms, 8 bands): from 3 s (69 irreducible k-points) to 56 s (2,772 irreducible k-points) on 4 vCPUs (AMD EPYC), summing to 74 s.", "Together these used 1.7 vCPU-hours."]}}